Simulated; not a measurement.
{"formula": "Ir3Sn7", "space_group": "Im-3m", "property": "surface energy and work function", "of": {"face": "(2 1 1)", "termination": "half a plane of Sn, with 2 Sn at 0.96 Å beneath it as cut"}, "method": {"name": "r²SCAN on a slab", "program": "dft", "known_error": "In our r²SCAN tests, work functions were 0.2 eV too low on average and up to 0.7 (37 faces of 16 crystals), and five elements' mean surface energies within 21% of measurement; compounds' are untested."}, "notes": ["The surface stress is rough: in our test on one face of a metal, it went from 0.8 to 1.9 N/m with the mesh and the thickness.", "The cut leaves half of one plane on each side, and a face that ends in a whole plane can have very different values.", "The cut breaks 34.9 Sn–Sn (2.78 to 3.61 Å), 12.9 Ir–Sn (2.76 to 2.79 Å) and 0.9 Ir–Ir (2.98 Å) bonds per nm², for the two new faces together.", "The slab is bare and stoichiometric. A learned potential (PET-OMat) chose its cut and starting positions, from which r²SCAN relaxed it. A reconstruction may have been missed, and no other thickness was tried.", "The values leave out spin–orbit coupling.", "The remaining notes are on the crystal's structure and ground state.", "r²SCAN puts grey tin, the reference for Sn, about 0.1 eV per atom too far below white tin, the metal (against the real difference in Mehl et al., arXiv:2010.07168). So a metal's formation energy can be about 0.1 eV too high for each Sn atom, as our fit to measured intermetallics also finds, with a wide scatter. That changes its energy above the hull only where elemental Sn is a competing phase."], "structure": {"cell": {"a": 9.428}, "sites": [["Ir", "12e", 0.342, 0, 0], ["Sn", "12d", 0.25, 0, 0.5], ["Sn", "16f", 0.1648, 0.1648, 0.1648]], "relaxed_in": "r²SCAN", "starting_structure": "a measured one from the Crystallography Open Database", "slab": {"atoms": 60, "thickness_A": 11.5, "surface_cell": {"a": 8.17, "b": 13.33, "gamma": 90.0}}}, "values": {"surface_energy_J_per_m2": 0.74, "work_function_eV": 4.29, "tensile_surface_stress_averaged_over_directions_N_per_m": 1.4, "outer_atoms_move_out_from_slab_middle_A": {"Sn": -0.07}}, "ground_state": {"method": "r²SCAN", "program": "dft", "energy_above_hull_meV_per_atom": 23, "magnetic_order": "none"}, "notes_on_the_results": {"notes": ["Another cut of this face gives 0.81 J/m², as the mean of its two sides.", "The remaining notes are on the crystal's structure and ground state.", "Spin–orbit coupling takes the ground state's density of states at the Fermi level from 0.09 to 0.18 per eV per atom."]}, "run_times": {"this_property": ["The learned potential PET-OMat, first guess at the structure, which DFT may not use (20 atoms): 10 s on 4 vCPUs (Intel Xeon).", "The learned potential PET-OMat, screening and relaxations of candidate slabs, 4 runs (at most 112 atoms): from 35 s (1 face) to 2.2 min (7 faces) on 16 vCPUs, summing to 4.4 min.", "r²SCAN relaxation in a fixed cell, 8 runs (cell with vacuum): from 60 s (40 atoms, 25 k-points, 7 steps) to 2.8 min (60 atoms, 15 k-points, 8 steps) on 16 vCPUs (AMD EPYC), summing to 14 min.", "r²SCAN single point, 12 runs: from 42 s (20 atoms, 504 k-points) to 3.0 min (20 atoms, 595 k-points) on 16 vCPUs (AMD EPYC), summing to 20 min.", "Together these used 10 vCPU-hours.", "These runs were for 8 cuts of its faces together."]}}